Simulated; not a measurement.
{"formula": "NaFeI4", "space_group": "I-4", "property": "altermagnetism and spin splitting", "method": {"name": "r²SCAN+U+rVV10 (U = 2.5 eV on Fe)", "program": "dft", "known_error": "Its classing of a given order agreed with a second analysis for all 137 antiferromagnets in our tests, so it is as sure as the calculated order and structure."}, "notes": ["The values leave out spin–orbit coupling.", "The remaining notes are on the crystal's structure and ground state.", "In our tests on five chlorides and bromides, the gap in r²SCAN with a U was up to 1.5 eV too narrow.", "With spin–orbit coupling a gap in r²SCAN+U+rVV10 is usually too narrow, so it needn't be nearer the real one than the gap without.", "r²SCAN+U+rVV10 can choose the wrong magnetic order, or give one to a crystal that really has none."], "caution": "The crystal's structure or ground state is in some doubt; see the notes after the results.", "structure": {"cell": {"a": 6.667, "c": 11.467}, "sites": [["Na", "2a", 0, 0, 0], ["Fe", "2c", 0, 0.5, 0.25], ["I", "8g", 0.1955, 0.2414, 0.3706]], "relaxed_in": "r²SCAN+U+rVV10 (U = 2.5 eV on Fe)", "starting_structure": "a calculated one, made by putting other elements into a structure from the Materials Project or the Crystallography Open Database and relaxing it with the learned potential PET-OMat"}, "values": {"is_altermagnet": false, "largest_spin_moment_within_a_sphere_μB": 3.84}, "ground_state": {"method": "r²SCAN+U+rVV10", "program": "dft", "energy_above_hull_meV_per_atom": 102, "magnetic_order": "antiferromagnetic"}, "notes_on_the_results": {"notes": ["In the calculated order, spins are parallel out to 6.67 Å, and opposed in all of the Fe–Fe pairs at 7.42 Å and in none at 9.43 Å. The real crystal's pattern can be another.", "It isn't an altermagnet, since a translation takes one spin's atoms to the other's, which makes the two spins' bands the same at every k-point. None of the orders that were searched is one.", "The remaining notes are on the crystal's structure and ground state.", "Another structure of this formula, one built by analogy with a form of NaFeBr₄, in space group Pnma, lies 36 meV per atom below the crystal."]}}